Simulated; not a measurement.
{"formula": "CaBeOsO5", "space_group": "C2/c", "property": "orbital make-up of the electronic states", "method": {"name": "r²SCAN, with Löwdin's projections of the states", "program": "our DFT code", "known_error": "In our tests on 61 crystals, our DFT code and VASP agreed within 0.05 eV on a centre and 1 point on a share nine times in ten, but another choice of orbitals often changes a share by 10 to 60% of itself, and typically moves a centre by 0.1 eV, or by 0.3 for an early metal's d and 0.7 for a metal's p."}, "notes": ["Our DFT code projects the states on free atoms' orbitals, made orthogonal by Löwdin's method, and our own script averages over energy, so counts and shares are approximate.", "A shell's centre is the mean energy of the middle 80% of its filled states, over all its element's atoms, and its marks are the means around their 10% and 90% points. Its count includes its share of the bonds, so a formally empty shell has one too.", "What a shell has below the lowest energy that is counted, as in the 2s bands of N, O and F, is left out, so its count can be short.", "Energies are from the Fermi level, and states are counted down to −12 eV. A shell may have gaps between its marks, so its centre is a mean and needn't be a level. Weight in a distant band can pull a mark far out, and the centre too.", "Densities of states are of both spins, and are converged to about 5%, except beside narrow peaks and in dips. Those at the Fermi level are averaged over about 0.1 eV, so beside a steep edge they take in its tail.", "The rest of the states lies in shells that aren't named, such as most elements' outer s, or in no orbital, as between the atoms. Most metals' empty p shells aren't projected on, so their neighbours' counts and shares take in part of that weight.", "The empty d shell of Ca is projected on for the shares, and not for the counts.", "The d shell of Ca is wide enough to take in part of the neighbours' states, so its weight at the Fermi level can be too high.", "These states are calculated without spin–orbit coupling, which would split Os 5d.", "The remaining notes are on the crystal's structure and ground state.", "Without a U, r²SCAN can turn an insulating oxide or halide with moments into a metal.", "The magnetic orders were compared without spin–orbit coupling, which is strong on Os, and can change which is lowest.", "r²SCAN can give a metal moments that are too large, or that the real one lacks, and can choose the wrong order."], "caution": "The crystal's structure or ground state is in some doubt; see the notes after the results.", "structure": {"cell": {"a": 6.417, "b": 8.569, "c": 7.107, "beta": 114.65}, "sites": [["Ca", "4e", 0, 0.3393, 0.25], ["Be", "4e", 0, 0.69, 0.25], ["Os", "4a", 0, 0, 0], ["O", "4e", 0, 0.0737, 0.25], ["O", "8f", 0.1006, 0.2057, 0.6147], ["O", "8f", 0.1924, 0.4339, 0.9101]], "relaxed_in": "r²SCAN", "starting_structure": "a calculated one from the Alexandria database"}, "values": {"filled_shells": {"Os 5d": {"electrons_per_atom": 5.1, "centre_eV": -5.54, "lower_mark_eV": -8.0, "upper_mark_eV": -0.5}, "O 2p": {"electrons_per_atom": 5.0, "centre_eV": -4.02, "lower_mark_eV": -7.2, "upper_mark_eV": -2.0}}, "states_at_the_fermi_level_per_eV_per_atom": 0.22, "mean_states_per_eV_per_atom_in_ranges_from_the_fermi_level": {"−1.5 to 0 eV": 0.17, "−0.3 to 0 eV": 0.18, "0 to 0.3 eV": 0.31, "0 to 1.5 eV": 0.32}, "shares_at_the_fermi_level_percent": {"Os 5d": 48, "O 2p": 47, "Ca 3d": 1, "the rest": 4}, "states_at_the_fermi_level_per_eV_per_atom_of_its_element": {"Ca 3d": 0.022, "Os 5d": 0.85, "O 2p": 0.17}}, "ground_state": {"method": "r²SCAN", "program": "our DFT code", "energy_above_hull_meV_per_atom": 37, "magnetic_order": "antiferromagnetic", "kind_of_order_is_decided_in_this_method": false}, "notes_on_the_results": {"notes": ["Within 1.5 eV of the Fermi level the density of states, per eV and atom and averaged over about 0.1 eV, is highest (0.57) at +0.80 eV. It stays above half of that from +0.63 to +1.23 eV. Unaveraged, it is under 0.002, as in a gap or a very light band, from about −1.73 to −0.93 eV.", "The remaining notes are on the crystal's structure and ground state.", "The magnetic order is undecided, since the lowest states are too close to rank with confidence.", "In its magnetic order, a distortion shifts atoms by up to 0.02 Å, which is averaged out in the structure that is given."]}, "run_times": {"this_property": ["Our DFT code, r²SCAN single point with density of states, 2 runs (32 atoms, 147 k-points, 845-point k-mesh for the density of states, spin-polarised): 4.4 to 5.9 min each on 16 vCPUs (Intel Xeon).", "Of these, the runs added for the analysis of the shells (methods run: r²SCAN) used 70 vCPU-minutes.", "Of these, the runs added for the analysis of the Fermi level (methods run: r²SCAN) used 94 vCPU-minutes.", "A calculation may also rest on runs that weren't added for it."]}}